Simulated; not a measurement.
{"material": "amorphous SiO₂/largely crystalline HfO₂ with an oxide layer of 50% Be and 50% Ge", "family": "dipole layers between amorphous silica and largely crystalline hafnia", "design": {"dopant": "Be", "codopant": "Ge", "share": 50}, "added_cations_1e14_per_cm2": {"Be": 3.63, "Ge": 3.63}, "method": "Learned potentials made this structure. NEP89 quenched the two films, and PET-MAD relaxed them, and then, with every mass set to 25 u, melted the middle of the stack at 5000 K, held it at 3200 K for 4.5 ps, cooled it to 1400 K in 9 ps and then to 100 K, and relaxed it. r²SCAN at 500 eV (PAW, Γ point, dipole correction) then relaxed it for up to 12 steps, towards 0.12 eV/Å. Atoms tagged 0 stayed where the potentials put them, and those tagged 2 moved as one body. The undoped stacks' and crystalline oxides' values were calculated beforehand in the DFT code, with the same PAW files. A threshold shift is the vacuum step of a blank, which is the same stack with a layer of HfO₂, less this stack's.", "check_against_measurements": "This method missed its check: for six elements, differences between mean shifts were 0.32 V off, where 0.25 was allowed and predicting no change gives 0.44. That supports a large change's direction, and not its size. The other quantities are unchecked. No measured shift was compared for Be. No measured shift was compared for Ge.", "limits": "There is no silicon channel, gate metal or fixed charge, and the layer was put at the interface by hand. The potentials have no explicit long-range electrostatics. PET-MAD's energies favour large dipoles more than r²SCAN's do, so it probably exaggerates differences between layers. The slab's free faces can set its gap. The melt's height is fixed by an assumed volume for each oxide, which the added thickness mostly repeats.", "note": "This is one small glass. Its step scatters from glass to glass by 0.6 to 1.2 V, depending on the layer, so only the mean of many is a prediction. A state's shares are as the DFT code divides it among the atoms, and another division would give other shares.", "zero_of_the_shifts": "The blank only adds HfO₂ to HfO₂, which should shift nothing, yet its vacuum step lies 0.26 ± 0.05 V from that of the stack with no layer, for an unknown cause. So the zero of these shifts is unsure by about that much, and those from the blank were mostly more negative than the measured ones.", "threshold_shift_of_all_cells_V": {"mean": 0.158, "standard_error": 0.072, "cells": 126, "mean_from_the_stack_with_no_layer": 0.423}, "r2SCAN": {"vacuum_step_hafnia_less_silica_eV": -2.555, "slab_gap_eV": 3.788, "highest_filled_state_shares": {"Si": 0.03, "O": 0.95, "Hf": 0.0, "Ge": 0.0, "Be": 0.02}, "lowest_empty_state_shares": {"Si": 0.0, "O": 0.44, "Hf": 0.48, "Ge": 0.08, "Be": 0.0}, "threshold_shift_V": 1.137, "largest_force_left_eV_per_angstrom": 0.097, "dopants": {"Be": {"effective_coordination_number": 3.6, "oxygen_bond_angstrom": 1.604, "share_of_its_oxygens_on_Si": 0.5, "share_of_its_oxygens_on_Hf": 0.75}, "Ge": {"effective_coordination_number": 3.95, "oxygen_bond_angstrom": 1.751, "share_of_its_oxygens_on_Si": 0.36, "share_of_its_oxygens_on_Hf": 0.57}}, "Si_O_Si_bridges": 38, "oxygens_on_one_Si": 21, "O_O_bonds": 0}, "structure_from_the_learned_potentials": {"cell_angstrom": [10.5, 10.5, 28.0], "elements": "Si O O Si Si Si Si O O Si Si O Si O O O O O O Si O O Si O O O O Si O Si O Si O O O O O O Si O O O Si O Si O Si Si O Si O Si Si O O Si O O O O O O O Si O Si O O O O O O O O O Hf Hf Hf O O O Hf O Hf O Hf O Hf Hf Hf O O O Hf O O Hf Hf O O Hf Hf O O O Hf O O Hf O O Hf O O O O O Hf Hf O O Hf O O Hf O O Hf Hf O O O O O O O O O O O Hf O O O O O Ge Be O Ge O O O O Be O O O Be Ge O Be Ge O", "tags": "00011000001101010111011001100101111101110100111110001101111001001010101012121222221222212211211211212121112211121121212211221222211121121121112211111111111111111111", "positions_angstrom": [[0.76, 0.581, 5.695], [4.452, 4.374, 7.861], [8.65, 3.185, 6.584], [1.566, 2.659, 14.115], [9.81, 5.497, 9.923], [4.683, 7.5, 6.395], [5.706, 1.906, 5.788], [0.191, 9.733, 6.402], [2.17, 0.05, 5.043], [8.631, 1.666, 5.995], [7.036, 6.492, 10.457], [4.272, 4.638, 13.598], [9.533, 9.768, 7.544], [5.894, 6.834, 13.104], [4.379, 6.017, 5.782], [0.532, 4.988, 10.86], [1.183, 1.844, 6.621], [0.786, 9.22, 13.481], [5.813, 5.508, 10.951], [8.538, 8.7, 15.02], [5.341, 3.475, 5.523], [5.667, 9.897, 8.934], [4.497, 0.417, 12.477], [3.704, 10.429, 7.298], [3.813, 7.754, 7.751], [4.108, 1.391, 9.589], [10.21, 6.897, 9.183], [9.352, 4.511, 7.188], [2.787, 3.875, 5.884], [0.806, 5.044, 17.518], [4.206, 8.718, 5.404], [5.899, 7.099, 14.705], [10.222, 9.639, 9.022], [4.926, 0.109, 13.982], [8.526, 10.244, 14.505], [5.386, 10.053, 11.498], [7.197, 1.58, 5.245], [6.868, 8.096, 10.753], [3.253, 4.336, 8.997], [3.655, 3.827, 10.465], [8.646, 0.603, 7.238], [0.815, 2.417, 15.528], [1.56, 3.396, 6.832], [2.054, 3.38, 8.377], [3.205, 7.441, 9.196], [3.111, 1.878, 17.078], [0.288, 8.31, 9.761], [1.772, 10.452, 13.456], [1.889, 8.302, 9.583], [7.62, 7.162, 7.543], [9.89, 1.242, 5.002], [4.726, 0.668, 8.328], [5.585, 9.011, 10.293], [0.792, 1.326, 13.375], [8.622, 8.436, 7.54], [10.449, 7.97, 12.879], [6.975, 6.51, 8.855], [2.893, 0.02, 12.319], [4.612, 2.05, 12.172], [9.582, 4.357, 8.784], [0.354, 4.46, 6.553], [10.312, 8.321, 11.315], [4.675, 0.869, 5.068], [4.265, 4.461, 6.237], [9.096, 7.856, 13.739], [3.661, 10.243, 5.673], [2.78, 5.886, 9.194], [8.454, 5.859, 6.959], [1.804, 5.108, 16.108], [5.608, 1.663, 7.405], [8.481, 5.824, 10.844], [6.298, 7.531, 6.656], [2.052, 8.6, 19.064], [6.492, 1.568, 22.996], [5.444, 2.668, 14.741], [5.054, 1.567, 21.47], [0.659, 8.06, 17.48], [10.309, 5.062, 21.466], [6.166, 10.316, 21.183], [8.937, 5.061, 22.934], [3.64, 6.822, 20.99], [10.304, 1.566, 21.467], [7.0, 8.174, 15.182], [5.052, 8.568, 21.476], [3.638, 10.32, 20.987], [7.639, 10.315, 22.568], [8.898, 3.307, 20.982], [3.389, 7.044, 19.023], [7.642, 6.815, 22.568], [7.643, 3.312, 22.566], [2.147, 8.178, 16.193], [9.512, 1.006, 16.979], [3.681, 8.572, 22.948], [4.217, 1.042, 15.575], [4.636, 5.099, 19.303], [8.892, 6.817, 20.983], [3.164, 10.257, 18.858], [9.047, 10.45, 18.737], [1.24, 8.567, 22.995], [10.025, 5.034, 19.431], [2.389, 6.817, 22.572], [8.765, 3.451, 18.831], [6.175, 3.315, 21.175], [7.206, 9.812, 18.33], [5.992, 5.7, 15.571], [3.598, 3.176, 18.73], [0.926, 3.314, 21.175], [6.498, 5.063, 22.996], [9.574, 1.27, 15.043], [1.344, 3.963, 13.238], [6.12, 1.26, 16.619], [2.391, 3.314, 22.569], [4.356, 7.933, 10.243], [3.917, 9.777, 16.844], [0.918, 6.816, 21.182], [4.587, 8.665, 19.371], [0.916, 10.318, 21.181], [1.014, 1.953, 17.676], [2.387, 10.318, 22.572], [8.933, 8.567, 22.938], [8.236, 2.626, 14.774], [3.7, 5.37, 15.635], [3.682, 1.567, 22.944], [3.647, 3.313, 20.986], [8.73, 6.627, 18.874], [6.167, 6.818, 21.184], [1.246, 5.064, 22.995], [10.303, 8.567, 21.468], [5.058, 5.064, 21.471], [7.222, 3.724, 17.14], [9.513, 8.694, 16.332], [1.337, 10.33, 17.453], [8.889, 10.317, 20.981], [1.82, 3.87, 18.343], [4.91, 1.349, 19.166], [6.493, 8.566, 22.998], [10.172, 1.645, 19.309], [7.484, 4.973, 19.187], [1.24, 1.57, 22.996], [9.798, 8.541, 19.142], [6.056, 5.435, 17.701], [7.678, 1.686, 19.041], [3.686, 5.066, 22.94], [8.932, 1.562, 22.941], [3.144, 2.417, 14.283], [1.632, 6.327, 18.305], [4.715, 5.781, 12.286], [2.282, 9.746, 16.267], [3.037, 6.219, 11.941], [6.819, 2.77, 15.751], [10.046, 6.271, 17.269], [4.305, 7.463, 14.939], [4.223, 6.765, 17.216], [0.708, 6.589, 13.176], [3.773, 8.118, 16.276], [4.419, 4.111, 16.991], [2.392, 0.048, 14.95], [10.188, 3.694, 17.375], [4.155, 2.425, 10.673], [1.509, 5.386, 12.23], [7.144, 7.052, 17.843], [4.455, 3.038, 13.509], [6.356, 0.809, 18.324], [2.319, 1.547, 19.329]]}, "structure_after_r2SCAN": {"cell_angstrom": [10.5, 10.5, 28.0], "elements": "Si O O Si Si Si Si O O Si Si O Si O O O O O O Si O O Si O O O O Si O Si O Si O O O O O O Si O O O Si O Si O Si Si O Si O Si Si O O Si O O O O O O O Si O Si O O O O O O O O O Hf Hf Hf O O O Hf O Hf O Hf O Hf Hf Hf O O O Hf O O Hf Hf O O Hf Hf O O O Hf O O Hf O O Hf O O O O O Hf Hf O O Hf O O Hf O O Hf Hf O O O O O O O O O O O Hf O O O O O Ge Be O Ge O O O O Be O O O Be Ge O Be Ge O", "tags": "00011000001101010111011001100101111101110100111110001101111001001010101012121222221222212211211211212121112211121121212211221222211121121121112211111111111111111111", "positions_angstrom": [[0.76, 0.581, 5.695], [4.452, 4.374, 7.861], [8.65, 3.185, 6.584], [1.604, 2.749, 14.14], [9.823, 5.505, 9.921], [4.683, 7.5, 6.395], [5.706, 1.906, 5.788], [0.191, 9.733, 6.402], [2.17, 0.05, 5.043], [8.631, 1.666, 5.995], [7.064, 6.526, 10.464], [4.302, 4.726, 13.614], [9.533, 9.768, 7.544], [5.88, 6.942, 13.135], [4.379, 6.017, 5.782], [0.536, 4.999, 10.881], [1.183, 1.844, 6.621], [0.823, 9.296, 13.511], [5.854, 5.551, 11.005], [8.578, 8.81, 15.035], [5.341, 3.475, 5.523], [5.673, 9.912, 8.946], [4.538, 0.476, 12.505], [3.704, 10.429, 7.298], [3.813, 7.754, 7.751], [4.117, 1.396, 9.595], [10.235, 6.911, 9.2], [9.352, 4.511, 7.188], [2.787, 3.875, 5.884], [0.827, 5.179, 17.576], [4.206, 8.718, 5.404], [5.92, 7.222, 14.728], [10.223, 9.649, 9.017], [4.967, 0.213, 14.026], [8.572, 10.365, 14.563], [5.399, 10.07, 11.533], [7.197, 1.58, 5.245], [6.889, 8.129, 10.76], [3.254, 4.342, 8.995], [3.669, 3.84, 10.461], [8.646, 0.603, 7.238], [0.858, 2.529, 15.562], [1.56, 3.396, 6.832], [2.054, 3.38, 8.377], [3.219, 7.45, 9.201], [3.147, 2.002, 17.124], [0.307, 8.332, 9.763], [1.803, 10.533, 13.496], [1.907, 8.321, 9.588], [7.62, 7.162, 7.543], [9.89, 1.242, 5.002], [4.726, 0.668, 8.328], [5.595, 9.038, 10.31], [0.829, 1.413, 13.415], [8.622, 8.436, 7.54], [10.481, 8.053, 12.888], [6.984, 6.526, 8.866], [2.933, 0.084, 12.373], [4.645, 2.105, 12.183], [9.582, 4.357, 8.784], [0.354, 4.46, 6.553], [10.345, 8.388, 11.322], [4.675, 0.869, 5.068], [4.265, 4.461, 6.237], [9.127, 7.969, 13.75], [3.661, 10.243, 5.673], [2.786, 5.896, 9.21], [8.454, 5.859, 6.959], [1.834, 5.24, 16.174], [5.608, 1.663, 7.405], [8.503, 5.847, 10.846], [6.298, 7.531, 6.656], [2.071, 8.738, 19.126], [6.491, 1.715, 23.047], [5.466, 2.784, 14.772], [5.053, 1.714, 21.521], [0.687, 8.186, 17.519], [10.308, 5.209, 21.517], [6.165, 10.463, 21.234], [8.936, 5.208, 22.985], [3.639, 6.969, 21.042], [10.303, 1.713, 21.518], [7.04, 8.278, 15.199], [5.051, 8.715, 21.527], [3.637, 10.467, 21.039], [7.638, 10.462, 22.619], [8.898, 3.454, 21.034], [3.414, 7.187, 19.07], [7.641, 6.961, 22.619], [7.642, 3.458, 22.617], [2.18, 8.307, 16.251], [9.553, 1.137, 17.01], [3.68, 8.719, 22.999], [4.249, 1.156, 15.601], [4.651, 5.248, 19.357], [8.891, 6.964, 21.034], [3.179, 10.396, 18.896], [9.078, 10.601, 18.767], [1.239, 8.714, 23.046], [10.043, 5.174, 19.476], [2.388, 6.964, 22.624], [8.785, 3.589, 18.868], [6.174, 3.462, 21.226], [7.244, 9.962, 18.368], [6.011, 5.831, 15.614], [3.617, 3.315, 18.767], [0.925, 3.461, 21.226], [6.497, 5.21, 23.047], [9.602, 1.404, 15.067], [1.374, 4.058, 13.28], [6.141, 1.407, 16.673], [2.39, 3.461, 22.62], [4.372, 7.949, 10.253], [3.938, 9.897, 16.891], [0.918, 6.963, 21.233], [4.606, 8.804, 19.422], [0.916, 10.464, 21.233], [1.048, 2.087, 17.705], [2.386, 10.465, 22.623], [8.932, 8.713, 22.989], [8.262, 2.751, 14.835], [3.722, 5.488, 15.658], [3.681, 1.714, 22.995], [3.646, 3.46, 21.038], [8.744, 6.778, 18.918], [6.166, 6.964, 21.236], [1.245, 5.211, 23.046], [10.302, 8.714, 21.519], [5.057, 5.211, 21.522], [7.234, 3.862, 17.18], [9.544, 8.794, 16.356], [1.372, 10.464, 17.495], [8.888, 10.464, 21.032], [1.838, 4.003, 18.405], [4.942, 1.49, 19.223], [6.492, 8.713, 23.049], [10.187, 1.794, 19.353], [7.508, 5.119, 19.227], [1.239, 1.717, 23.048], [9.818, 8.69, 19.187], [6.079, 5.582, 17.743], [7.701, 1.829, 19.097], [3.685, 5.212, 22.991], [8.931, 1.708, 22.992], [3.179, 2.513, 14.303], [1.644, 6.469, 18.371], [4.732, 5.869, 12.302], [2.319, 9.872, 16.321], [3.049, 6.282, 11.95], [6.835, 2.906, 15.788], [10.062, 6.4, 17.322], [4.331, 7.593, 14.986], [4.244, 6.895, 17.264], [0.724, 6.662, 13.177], [3.802, 8.239, 16.323], [4.435, 4.251, 17.035], [2.417, 0.156, 14.993], [10.214, 3.829, 17.414], [4.175, 2.44, 10.668], [1.52, 5.453, 12.228], [7.158, 7.204, 17.896], [4.486, 3.122, 13.514], [6.382, 0.954, 18.371], [2.342, 1.688, 19.371]]}, "run_times": ["melt and quench of 2 cells with the learned potential PET-MAD, 64 runs (164 atoms): 3,076 to 6,267 s each on 4 vCPUs (AMD EPYC).", "r²SCAN relaxation, 128 runs (164 atoms): 103 to 547 s each on 16 vCPUs (AMD EPYC, Intel Xeon).", "HSE06 single point, 4 runs (164 atoms): 415 to 1,285 s each on 16 vCPUs (AMD EPYC, Intel Xeon)."]}